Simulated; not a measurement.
{"formula": "MgTi2S4", "space_group": "C2", "property": "band gap", "method": {"name": "HSE06, without phonons or spin–orbit coupling", "program": "dft", "known_error": "In our tests on 44 magnetic insulators of 3d metals, HSE06 missed the measured gap, mostly an edge of absorption, by 0.7 eV on average, and was usually too wide."}, "notes": ["Whether the gap is direct is judged in the zone of the magnetic cell, which is twice as large as the crystal's primitive cell and folds its bands.", "HSE06 can hold up moments and open a false gap in a compound that is really a metal, as many with one d electron or a mixed valence are.", "The remaining notes are on the crystal's structure and ground state.", "Without a U, r²SCAN can turn an insulating sulfide or selenide with moments into a metal, as r²SCAN did GaV₄S₈ in our tests, though most such metals had no gap in HSE06 either.", "r²SCAN can give a metal moments that are too large, or that the real one lacks, and can choose the wrong order."], "caution": "Some of these results are doubtful; see the notes after them.", "values": {"band_gap_eV": 0.52, "gap_type": "indirect, but nearly direct", "least_direct_gap_eV": 0.54, "sizes_of_the_largest_moments_within_atomic_spheres_μB": {"Ti": 0.84}}, "structure": {"cell": {"a": 10.112, "b": 9.992, "c": 7.143, "beta": 134.78}, "sites": [["Mg", "4c", 0.2372, 0, 0.2373], ["Ti", "4c", 0.0093, 0.7388, 0.7607], ["Ti", "4c", 0.2332, 0.5021, 0.2271], ["S", "4c", 0.0003, 0.991, 0.738], ["S", "4c", 0.0024, 0.4927, 0.2538], ["S", "4c", 0.2382, 0.7495, 0.7363], ["S", "4c", 0.239, 0.7444, 0.2425]], "relaxed_in": "r²SCAN", "starting_structure": "a calculated one from the Alexandria database"}, "ground_state": {"method": "r²SCAN", "program": "dft", "energy_above_hull_meV_per_atom": 72, "band_gap_eV": 0.0, "magnetic_order": "antiferromagnetic"}, "notes_on_the_results": {"notes": ["HSE06's state is the lower of two that were found with the d or f orbitals filled differently, by 20 meV per atom.", "The structure was relaxed as a metal's, since r²SCAN leaves it no gap.", "The remaining notes are on the crystal's structure and ground state.", "The crystal's relaxation began in space group Imma with 14 atoms in the primitive cell, and didn't keep that symmetry.", "Another structure of this formula, one from Alexandria in space group C2/m, lies 37 meV per atom below the crystal.", "Against the structure on which the magnetic orders were first compared, the lowest one's relaxation shifts atoms by up to 0.15 Å."]}, "run_times": {"this_property": ["HSE06 single point with band energies (28 atoms, 32 k-points, bands at 7 k-points, spin-polarised): 21 min on 32 vCPUs (Intel Xeon).", "PBEsol+U single point, 2 runs (28 atoms, 4 k-points, spin-polarised): 17 to 54 s each on 4 vCPUs (Intel Xeon).", "PBEsol+U search for the lowest filling of the orbitals (28 atoms, 4 k-points, spin-polarised, light settings): 11 min on 4 vCPUs (Intel Xeon).", "HSE06 single point with band energies, 2 runs (28 atoms, 32 k-points, bands at 7 k-points, spin-polarised): 2.8 to 5.1 min each on 32 vCPUs (Intel Xeon).", "Together these used 16 vCPU-hours."]}}